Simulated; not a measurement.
{"formula": "H2SO5", "space_group": "Pbca", "property": "band gap", "method": {"name": "HSE06, without phonons or spin–orbit coupling, but for the values that name the coupling", "program": "dft", "known_error": "In our tests on crystals of molecules or rare-gas atoms, HSE06's gap was 2 to 4.6 eV narrower than our G₀W₀'s and 3.8 narrower than one measured band gap, though 0.3 above one edge of absorption."}, "notes": ["Coordinates of k are in the reciprocal axes of the conventional cell."], "structure": {"cell": {"a": 6.231, "b": 13.862, "c": 7.542}, "sites": [["H", "8c", 0.1634, 0.0771, 0.0864], ["H", "8c", 0.2073, 0.2325, 0.1289], ["S", "8c", 0.2293, 0.1177, 0.5636], ["O", "8c", 0.0253, 0.1193, 0.4791], ["O", "8c", 0.1048, 0.14, 0.0452], ["O", "8c", 0.1148, 0.6335, 0.3936], ["O", "8c", 0.1974, 0.5362, 0.6629], ["O", "8c", 0.2291, 0.7058, 0.6805]], "relaxed_in": "r²SCAN+rVV10", "starting_structure": "a calculated one from the Materials Project"}, "values": {"band_gap_eV": 7.26, "gap_type": "indirect", "valence_top_at": "Γ", "conduction_bottom_at": "zone-boundary point k = (0.5, 0, 0)", "least_direct_gap_eV": 7.36, "least_direct_gap_at": "zone-boundary point k = (0.5, 0, 0)", "band_gap_with_spin_orbit_eV": 7.26}, "ground_state": {"method": "r²SCAN+rVV10", "program": "dft", "energy_above_hull_meV_per_atom": 141, "band_gap_eV": 5.49, "magnetic_order": "none"}, "notes_on_the_results": {"notes": ["Spin–orbit coupling doesn't change the gap in r²SCAN on this structure, and so is taken not to change HSE06's."]}, "run_times": {"this_property": ["HSE06 single point with band energies (64 atoms, 8 k-points, bands at 4 k-points): 52 s on 16 vCPUs (Intel Xeon).", "r²SCAN single point, 2 runs (64 atoms): 13 s (18 k-points) and 24 s (64 k-points) on 16 vCPUs (Intel Xeon).", "r²SCAN single point with band energies, 3 runs (64 atoms, 18 k-points): from 23 s (bands at 36 k-points) to 30 s (bands at 19 k-points) on 16 vCPUs (Intel Xeon), summing to 76 s.", "r²SCAN+SOC single point with band energies (64 atoms, 18 k-points, with a search for the band edges over many further k-points): 52 s on 16 vCPUs (Intel Xeon).", "Together these used 58 vCPU-minutes.", "Of these, the runs added for a study of the band edges with spin–orbit coupling (methods run: r²SCAN, r²SCAN+SOC) used 44 vCPU-minutes.", "A calculation may also rest on runs that weren't added for it."]}}